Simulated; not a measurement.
{"material": "AlN with Mg on 16.7% of the cation sites and Hf on 16.7% of the cation sites, stress-free", "series": ["AlN with 8 Mg on cation sites and 8 X on cation sites, in a cell of 48 formula units, stress-free: the element X changes", "AlN with n Mg on cation sites and n Hf on cation sites, in a cell of 48 formula units, stress-free: the number n changes", "AlN with 8 X on cation sites and 8 Hf on cation sites, in a cell of 48 formula units, stress-free: the element X changes"], "method": "Plane-wave PAW DFT in our DFT code, with static nuclei, in a neutral periodic cell of 48 formula units, Al32Mg8Hf8N48. Structures were searched with the learned potential PET-MAD, which also proposed the steps, and relaxed on r²SCAN+rVV10's forces at the k-point (¼, ¼, ¼). Values in r²SCAN, PBEsol and LDA are each relaxed again in that functional, on its own lattice, and HSE06's are single points on the r²SCAN+rVV10 structures. Energies, gaps and charges are taken on four k-points that include Γ, after a search for lower electronic states, which also tries spin in the main method, and in the others if the gap is narrow. A gap is between the last filled and the first empty level there, a defect's included. The smooth cutoff is centred at 570 eV, or 510 eV in HSE06. The cell's size and c/a are free, and it keeps its hexagonal shape. The cations are in one fixed quasi-random arrangement. Coordinations are Hoppe's effective ones, with their weighted bond lengths. The dopants' and vacancies' sites aren't searched again in the reversed state, so it can differ in energy. Uniform reversal is a climbing elastic band on which the columns of atoms along c are held in step. The atoms are otherwise free. A barrier is its top over the starting state. That top wasn't tested for a second unstable direction, so a lower way may lie beside it. The polarisation is half the charge that a reversal moves along c, by Berry phases. Those phases, and the images' and the reversed state's energies, are at (¼, ¼, ¼). The steepest slope is the field along c at which the band's own path would run downhill throughout. Nothing is relaxed in a field, so it only estimates the intrinsic coercive field. Real films switch by nuclei and moving walls, at lower fields. The free path holds no atoms, and its barrier depends on the cell's size. It was searched with PET-MAD, on which its way between the saddles rests. The other methods have only the saddle that is highest in the main one.", "known_errors": ["The checks against measurements give mean differences, for r²SCAN+rVV10 unless another method is named. Our marks were set beforehand. A value's is in brackets, and changes between compositions or stresses have to be within 50% of their size, with 80% going the right way.", "The polarisation, against the remanent one of AlScN, AlBN, AlYN, AlGdN, GaScN and ZnMgO films: 7% off on 15 values (mark 10%); the changes are 37% off; 6 of 6 go the right way. This met our marks.", "The steepest slope of a uniform reversal's energy against its polarisation, in stress-free cells, against alloy films' coercive fields: 4.0 times as large on 9 values (mark 50%). This missed our marks. In clamped AlScN it's 6 times. Films switch by nuclei and moving walls.", "That slope's relative changes, against those of coercive fields: the changes are 39% off; 12 of 14 go the right way. This met our marks.", "Barriers have no measured values. Other dopants weren't checked, nor the effects of vacancies.", "VASP's r²SCAN+rVV10 differs by 1% on 6 barriers (of 228 meV per formula unit on average).", "In undoped crystals, on 24 barriers (of 409 meV per formula unit on average), the differences from the RPA are 3% for r²SCAN+rVV10, 4% for r²SCAN, 8% for PBEsol, 4% for LDA and 2% for HSE06.", "The free path is searched twice, the second time harder, and the lower sound one is kept. ", "Our DFT code warns that the Berry phases' mesh is coarse, but 2×2×4 k-points changed 7 polarisations by 0.2% at most.", "Another quasi-random arrangement of the dopants changed 12 uniform barriers by 4% on average, and 19 meV per formula unit at most."], "starting_state": {"r²SCAN+rVV10": {"a_A": 3.236, "c_A": 5.032, "c_over_a": 1.555, "mean_u": 0.3898, "least_and_most_buckling_of_a_column_A": [0.35, 0.66], "volume_per_cation_site_A3": 22.82, "by_element": {"Al": {"coordination": 3.9, "bond_A": 1.902, "bader_charge_e": 2.49}, "Mg": {"coordination": 3.9, "bond_A": 2.06, "bader_charge_e": 1.7}, "Hf": {"coordination": 4.0, "bond_A": 2.042, "bader_charge_e": 2.32}, "N": {"coordination": 3.8, "bond_A": 1.94, "bader_charge_e": -2.33}}}, "gap_eV": {"r²SCAN+rVV10": 2.66, "HSE06": 3.47}}, "uniform_reversal": {"by the layered hexagonal structure": {"motion": "Each buckled layer flattens, and buckles the other way.", "barrier_meV_per_formula_unit": {"r²SCAN+rVV10": 100.2, "r²SCAN": 109.3, "PBEsol": 75.2, "LDA": 70.7, "HSE06": 99.6}, "polarisation_uC_per_cm2": {"r²SCAN+rVV10": 116.4, "r²SCAN": 116.7, "PBEsol": 115.2, "LDA": 116.3}, "steepest_slope_as_a_field_there_and_back_MV_per_cm": {"r²SCAN+rVV10": [14.8, 14.5], "r²SCAN": [15.9, 15.6], "PBEsol": [11.8, 11.6], "LDA": [11.6, 11.3]}, "reversed_state's_energy_meV_per_formula_unit": {"r²SCAN+rVV10": -6.2, "r²SCAN": -5.8, "PBEsol": -6.2, "LDA": -6.7}, "r²SCAN+rVV10": {"anions'_mean_travel_against_the_cations_A": 1.106, "effective_charge_of_an_anion_over_that_travel_e": -3.0, "images": {"charge_switched_uC_per_cm2": [0.0, 8.1, 18.6, 33.3, 53.5, 80.1, 109.9, 146.4, 174.9, 196.9, 213.0, 224.4, 232.8], "energy_meV_per_formula_unit": [0.0, 8.0, 28.7, 58.7, 87.7, 99.9, 93.0, 92.6, 82.7, 55.7, 24.5, 2.1, -6.2], "largest_force_left_eV_per_A": 0.05}}, "top": {"r²SCAN+rVV10": {"a_A": 3.382, "c_A": 4.396, "c_over_a": 1.3, "mean_u": 0.4678, "least_and_most_buckling_of_a_column_A": [0.08, 0.17], "volume_per_cation_site_A3": 21.77, "by_element": {"Al": {"coordination": 4.1, "bond_A": 1.94, "bader_charge_e": 2.51}, "Mg": {"coordination": 4.6, "bond_A": 2.089, "bader_charge_e": 1.7}, "Hf": {"coordination": 4.6, "bond_A": 2.077, "bader_charge_e": 2.34}, "N": {"coordination": 4.2, "bond_A": 1.981, "bader_charge_e": -2.35}}}, "gap_eV": {"r²SCAN+rVV10": 1.58, "HSE06": 2.32}}}}, "lowest_free_path_found": {"search": "PET-MAD relaxed 10 paths, towards 1 reversed state. The one that was kept, by its r²SCAN+rVV10 top, began as the route by the layered hexagonal structure, taken by single columns. It has 16 high summits in PET-MAD, of which r²SCAN+rVV10 refined 1.", "barrier_meV_per_formula_unit": {"r²SCAN+rVV10": 62.7, "r²SCAN": 60.8, "PBEsol": 60.6, "LDA": 62.0, "HSE06": 58.9}, "r²SCAN+rVV10": {"barrier_eV_per_cell": 3.01, "barrier_over_the_lowest_uniform_one": 0.63, "columns_at_the_top": {"under a fifth of the way": 8, "on their way": 1, "over four fifths of the way": 15}}, "top": {"r²SCAN+rVV10": {"a_A": 3.257, "c_A": 5.011, "c_over_a": 1.539, "mean_u": 0.5293, "least_and_most_buckling_of_a_column_A": [-0.65, 0.61], "volume_per_cation_site_A3": 23.02, "by_element": {"Al": {"coordination": 3.9, "bond_A": 1.894, "bader_charge_e": 2.5}, "Mg": {"coordination": 4.0, "bond_A": 2.068, "bader_charge_e": 1.7}, "Hf": {"coordination": 4.1, "bond_A": 2.055, "bader_charge_e": 2.34}, "N": {"coordination": 3.8, "bond_A": 1.936, "bader_charge_e": -2.34}}}, "gap_eV": {"r²SCAN+rVV10": 2.51, "HSE06": 3.25}}}, "changes": {"from": "AlN, stress-free", "the barrier to uniform reversal by the layered hexagonal structure, in meV per formula unit": {"r²SCAN+rVV10": -126.0, "r²SCAN": -125.5, "PBEsol": -119.3, "LDA": -123.4, "HSE06": -124.0, "methods_agree_on_the_sign": "yes"}, "the barrier on the lowest free path found, in meV per formula unit": {"r²SCAN+rVV10": -32.3, "r²SCAN": -30.6, "PBEsol": -31.9, "LDA": -34.0, "HSE06": -33.1, "methods_agree_on_the_sign": "yes"}, "the polarisation that reverses by the layered hexagonal structure, in μC/cm²": {"r²SCAN+rVV10": -18.6, "r²SCAN": -18.0, "PBEsol": -18.6, "LDA": -19.7, "methods_agree_on_the_sign": "yes"}}, "r²SCAN+rVV10_structure_at_the_top_by_the_layered_hexagonal_structure": {"cell_A": [[10.145, 0.0, 0.0], [0.0, 11.715, 0.0], [0.0, 0.0, 8.792]], "fractional_positions": {"Al": "0.9959 0.0103 0.9826; 0.1639 0.2438 0.9869; 0.9994 0.1633 0.2361; 0.9906 0.0039 0.4795; 0.1617 0.2474 0.4766; 0.9995 0.1684 0.7259; 0.1644 0.4078 0.7299; 0.9932 0.6713 0.2377; 0.1656 0.9344 0.2309; 0.9945 0.4975 0.4901; 0.9889 0.6697 0.7232; 0.1644 0.9328 0.7317; 0.3318 0.1659 0.2392; 0.5041 0.4060 0.2350; 0.5055 0.2439 0.4949; 0.3373 0.4946 0.9770; 0.5058 0.7524 0.9579; 0.5018 0.9235 0.2260; 0.5128 0.7559 0.5041; 0.5017 0.9203 0.7385; 0.8340 0.2404 0.9712; 0.6667 0.1588 0.2354; 0.6697 0.9943 0.4784; 0.8304 0.2418 0.4915; 0.6707 0.1583 0.7284; 0.8305 0.4096 0.7307; 0.6618 0.4985 0.9604; 0.8356 0.9238 0.2206; 0.6698 0.5013 0.5024; 0.8279 0.7583 0.4873; 0.6750 0.6690 0.7413; 0.8348 0.9236 0.7430", "Mg": "0.1656 0.4095 0.2281; 0.3358 0.0022 0.9788; 0.3416 0.0024 0.4798; 0.3265 0.1633 0.7208; 0.5050 0.4138 0.7262; 0.3386 0.6668 0.7322; 0.6680 0.9968 0.9826; 0.8321 0.7602 0.9724", "Hf": "0.0007 0.4978 0.9690; 0.1623 0.7608 0.9709; 0.1621 0.7590 0.4858; 0.5000 0.2479 0.9667; 0.3413 0.6676 0.2200; 0.3330 0.4913 0.4855; 0.8284 0.4080 0.2320; 0.6713 0.6678 0.2199", "N": "0.9990 0.0050 0.2163; 0.1608 0.2378 0.2195; 0.9932 0.1671 0.4660; 0.1510 0.4154 0.4668; 0.9978 0.0058 0.7107; 0.1513 0.2535 0.7071; 0.9990 0.1713 0.9614; 0.1751 0.4109 0.9615; 0.9924 0.5114 0.2133; 0.1572 0.7547 0.2150; 0.9877 0.6618 0.4711; 0.1513 0.9256 0.4591; 0.9953 0.4992 0.7164; 0.1523 0.7589 0.7169; 0.9969 0.6675 0.9544; 0.1528 0.9297 0.9665; 0.3347 0.0015 0.2208; 0.5061 0.2461 0.2159; 0.3346 0.1853 0.4594; 0.5162 0.4117 0.4636; 0.3335 0.9865 0.7130; 0.5137 0.2414 0.7144; 0.3231 0.1740 0.9691; 0.5003 0.4240 0.9654; 0.3464 0.4932 0.2131; 0.5054 0.7598 0.2041; 0.3455 0.6724 0.4651; 0.5144 0.9076 0.4600; 0.3222 0.4932 0.7152; 0.5159 0.7514 0.7222; 0.3384 0.6627 0.9699; 0.5013 0.9070 0.9659; 0.6683 0.9997 0.2250; 0.8327 0.2364 0.2126; 0.6696 0.1636 0.4658; 0.8310 0.4136 0.4719; 0.6702 0.9975 0.7055; 0.8327 0.2483 0.7149; 0.6772 0.1665 0.9611; 0.8239 0.4074 0.9612; 0.6577 0.4919 0.2060; 0.8423 0.7580 0.2203; 0.6684 0.6631 0.4662; 0.8359 0.9168 0.4594; 0.6812 0.5061 0.7212; 0.8318 0.7552 0.7096; 0.6632 0.6599 0.9646; 0.8458 0.9265 0.9670"}}, "run_times": ["one route's r²SCAN+rVV10 relaxations and elastic bands in our DFT code, with starts and steps from PET-MAD (96 atoms): 923 s on 8 vCPUs (AMD EPYC).", "a search for paths with PET-MAD, and its r²SCAN+rVV10 saddles in our DFT code, 2 runs (96 atoms): 2,001 to 5,661 s each on 16 vCPUs (AMD EPYC).", "r²SCAN+rVV10 single points in our DFT code, with a search for lower electronic states and Bader charges (96 atoms): 330 s on 16 vCPUs (AMD EPYC).", "the phases, bands and saddle relaxed again in r²SCAN, in our DFT code, with steps from PET-MAD (96 atoms): 399 s on 8 vCPUs (AMD EPYC).", "r²SCAN single points in our DFT code, with a search for lower electronic states (96 atoms): 230 s on 16 vCPUs (AMD EPYC).", "the phases, bands and saddle relaxed again in PBEsol, in our DFT code, with steps from PET-MAD (96 atoms): 462 s on 8 vCPUs (AMD EPYC).", "PBEsol single points in our DFT code, with a search for lower electronic states (96 atoms): 52 s on 16 vCPUs (AMD EPYC).", "the phases, bands and saddle relaxed again in LDA, in our DFT code, with steps from PET-MAD (96 atoms): 418 s on 8 vCPUs (AMD EPYC).", "LDA single points in our DFT code, with a search for lower electronic states (96 atoms): 50 s on 16 vCPUs (AMD EPYC).", "HSE06 single points in our DFT code, with a search for lower electronic states (96 atoms): 37 s on one H200.", "r²SCAN+rVV10 single points in our DFT code, with a search for lower electronic states and Berry phases (96 atoms): 322 s on 16 vCPUs (AMD EPYC).", "r²SCAN single points in our DFT code, with a search for lower electronic states and Berry phases (96 atoms): 274 s on 16 vCPUs (AMD EPYC).", "PBEsol single points in our DFT code, with a search for lower electronic states and Berry phases (96 atoms): 83 s on 16 vCPUs (AMD EPYC).", "LDA single points in our DFT code, with a search for lower electronic states and Berry phases (96 atoms): 79 s on 16 vCPUs (AMD EPYC)."]}